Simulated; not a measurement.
{"formula": "RbZnSbTe3", "space_group": "Cmcm", "property": "orbital make-up of the electronic states", "method": {"name": "r²SCAN+rVV10, with Löwdin's projections of the states", "program": "our DFT code", "known_error": "In our tests on 61 crystals, our DFT code and VASP agreed within 0.05 eV on a centre and 1 point on a share nine times in ten, but another choice of orbitals often changes a share by 10 to 60% of itself, and typically moves a centre by 0.1 eV, or by 0.3 for an early metal's d and 0.7 for a metal's p."}, "notes": ["Our DFT code projects the states on free atoms' orbitals, made orthogonal by Löwdin's method, and our own script averages over energy, so counts and shares are approximate.", "A shell's centre is the mean energy of the middle 80% of its filled states, over all its element's atoms, and its marks are the means around their 10% and 90% points. Its count includes its share of the bonds, so a formally empty shell has one too.", "In our tests against measurement (in arXiv:1505.05245 and arXiv:2007.11150), r²SCAN put the d states of Zn and Cd 1.6 to 3.2 eV too high.", "Energies are from the Fermi level, and states are counted down to −17 eV. A shell may have gaps between its marks, so its centre is a mean and needn't be a level. Weight in a distant band can pull a mark far out, and the centre too.", "Densities of states are of both spins, and are converged to about 5%, except beside narrow peaks and in dips. Those at the Fermi level are averaged over about 0.1 eV, so beside a steep edge they take in its tail.", "The empty d shell of Rb isn't projected on, though those of Ca, Sr and Ba are. So the other atoms' figures take in part of that weight, and can read up to about a fifth higher than they would beside one of those three.", "The rest of the states lies in shells that aren't named, such as most elements' outer s, or in no orbital, as between the atoms. Most metals' empty p shells aren't projected on, so their neighbours' counts and shares take in part of that weight.", "These states are calculated without spin–orbit coupling, which would split Rb 4p, Sb 5p and Te 5p."], "caution": "The crystal's structure or ground state is in some doubt; see the notes after the results.", "values": {"filled_shells": {"Rb 4p": {"electrons_per_atom": 6.0, "centre_eV": -11.57, "lower_mark_eV": -11.8, "upper_mark_eV": -11.2}, "Zn 3d": {"electrons_per_atom": 10.0, "centre_eV": -7.15, "lower_mark_eV": -7.2, "upper_mark_eV": -7.1}, "Sb 5s": {"electrons_per_atom": 1.9, "centre_eV": -8.83, "lower_mark_eV": -12.4, "upper_mark_eV": -1.7}, "Sb 5p": {"electrons_per_atom": 2.7, "centre_eV": null, "lower_mark_eV": null, "upper_mark_eV": -2.1}, "Te 5s": {"electrons_per_atom": 1.9, "centre_eV": -10.96, "lower_mark_eV": -12.3, "upper_mark_eV": -7.3}, "Te 5p": {"electrons_per_atom": 4.7, "centre_eV": -2.32, "lower_mark_eV": -5.1, "upper_mark_eV": -0.9}}, "states_at_the_fermi_level_per_eV_per_atom": 0.028, "mean_states_per_eV_per_atom_in_ranges_from_the_fermi_level": {"−1.5 to 0 eV": 0.61, "−0.3 to 0 eV": 0.047, "0 to 0.3 eV": 0.027, "0 to 1.5 eV": 0.079}, "shares_at_the_fermi_level_percent": {"Te 5p": 43, "Sb 5p": 34, "Sb 5s": 9, "Te 5s": 3, "the rest": 11}, "states_at_the_fermi_level_per_eV_per_atom_of_its_element": {"Zn 3d": 0.001, "Sb 5s": 0.016, "Sb 5p": 0.057, "Te 5s": 0.001, "Te 5p": 0.024}}, "structure": {"cell": {"a": 4.389, "b": 15.747, "c": 11.586}, "sites": [["Rb", "4c", 0, 0.2571, 0.25], ["Zn", "4c", 0, 0.5473, 0.25], ["Sb", "4a", 0, 0, 0], ["Te", "4c", 0, 0.9444, 0.25], ["Te", "8f", 0, 0.3688, 0.5524]], "relaxed_in": "r²SCAN+rVV10", "starting_structure": "a calculated one, made by putting other elements into a structure from the Materials Project or the Crystallography Open Database and relaxing it with the learned potential PET-OMat"}, "ground_state": {"method": "r²SCAN+rVV10", "program": "our DFT code", "energy_above_hull_meV_per_atom": 0, "magnetic_order": "none"}, "notes_on_the_results": {"notes": ["Part of Sb 5p lies far down, among the s bands, which pull its lower mark down to −10.0 eV, and can pull its centre too, which comes out at −4.15 eV, so neither is given as a value.", "Within 1.5 eV of the Fermi level the density of states, per eV and atom and averaged over about 0.1 eV, is highest (1.30) at −1.35 eV. It stays above half of that from −2.03 to −0.88 eV, which reaches beyond those 1.5 eV. Within 1.5 eV of the Fermi level it is lowest (0.018) at +0.05 eV.", "The remaining notes are on the crystal's structure and ground state.", "The ground state's bands, in r²SCAN+rVV10, touch or overlap only slightly, and that functional can close a real gap."]}, "run_times": {"this_property": ["Our DFT code, r²SCAN+rVV10 single point with density of states (12 atoms, 243 k-points, 1,536-point k-mesh for the density of states): 87 s on 16 vCPUs (Intel Xeon)."]}}